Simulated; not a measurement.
{"formula": "V2O5", "space_group": "Pmmn", "property": "the gap and the moments in a hybrid functional", "method": {"name": "a hybrid functional, starting from the crystal as relaxed in r²SCAN+rVV10", "program": "dft", "settings": {"hybrid": "r2SCAN0"}, "run_in": "r²SCAN0", "as_run": ["The DFT code calculated the crystal as relaxed in r²SCAN+rVV10, with no atom moved, in r²SCAN0, which has 25% exact exchange at every range, with the rest of exchange and correlation from r²SCAN."], "in_general": "Bands and any moments are made self-consistent in the hybrid from the ground state's magnetic order, with atoms held and without spin–orbit coupling. The less a crystal screens, the more exact exchange it needs. In our tests against 125 nonmagnetic solids' measured gaps, HSE06 was mostly nearer where PBE0 gave under 5 eV, which averaged 0.5 too wide. PBE0 was nearer above. Beyond 6.5 eV both fell short. The DFT code gives the levels and the moments, and our own scripts find the band edges among them."}, "notes": ["The DFT code calculated the crystal as relaxed in r²SCAN+rVV10, with no atom moved, in r²SCAN0, which has 25% exact exchange at every range, with the rest of exchange and correlation from r²SCAN."], "structure": {"origin_choice": 2, "cell": {"a": 3.535, "b": 11.564, "c": 4.222}, "sites": [["V", "4e", 0.25, 0.1018, 0.1118], ["O", "2a", 0.25, 0.25, 1.0064], ["O", "4e", 0.25, 0.1032, 0.4852], ["O", "4e", 0.25, 0.5687, 0.9962]], "relaxed_in": "r²SCAN+rVV10", "starting_structure": "a measured one from the Crystallography Open Database"}, "values": {"band_gap_by_r²SCAN0_in_eV": 4.29}, "notes_on_the_results": {"notes": ["Band gap (r²SCAN0): 4.29 eV, indirect, from a point near k = (0.47, 0, 0.5) to Γ. The least direct gap is 4.65 eV, at the zone-boundary point k = (0, 0, 0.5). r²SCAN+rVV10's own gap is 2.05 eV, and its least direct gap is 2.37 eV. Here k is in the reciprocal axes of the conventional cell."]}, "run_times": {"this_calculation": ["r²SCAN0 single point with band energies (14 atoms, 64 k-points, bands at 3 k-points): 25 s on 16 vCPUs (Intel Xeon)."]}}